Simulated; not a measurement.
{"formula": "Sn3O4", "space_group": "P2_1/c", "property": "spin–orbit splittings at the band edges", "method": {"name": "r²SCAN with spin–orbit coupling", "program": "dft", "known_error": "In our tests on 11 semiconductors with no atom heavier than tellurium, r²SCAN's split-off energies were typically 5% under the measured ones (in Carrier and Wei, arXiv:cond-mat/0403409), while its gaps are usually too narrow, and its spin splittings have had only one test against measurement (Sakano et al., arXiv:1205.3005)."}, "notes": ["The bands, and so the gap, were made self-consistent with spin–orbit coupling, with no atom moved.", "The crystal has an inversion, which with time reversal keeps every level twofold, so no band's spins are split.", "Coordinates of k are in the reciprocal axes of the conventional cell.", "The remaining notes are on the crystal's structure and ground state.", "The gap in r²SCAN+rVV10 is typically 20 to 30% too narrow, by our tests."], "structure": {"cell": {"a": 8.142, "b": 4.843, "c": 5.751, "beta": 94.85}, "sites": [["Sn", "2a", 0, 0, 0], ["Sn", "4e", 0.3263, 0.0018, 0.7091], ["O", "4e", 0.0966, 0.1976, 0.7246], ["O", "4e", 0.2313, 0.6803, 0.5027]], "relaxed_in": "r²SCAN+rVV10", "starting_structure": "a calculated one from the Materials Cloud three-dimensional crystals database, as copied in the data set Massive Atomic Diversity"}, "values": {"r²SCAN_gap_without_the_coupling_eV": 2.12, "r²SCAN_gap_with_the_coupling_eV": 2.11, "valence_top_at": "near k = (0.03, 0, −0.32)", "conduction_bottom_at": "near k = (0.5, 0.12, 0)", "valence_spin_splitting_meV": 0, "valence_spin_splitting_coefficient_α_eV_Å": 0, "conduction_spin_splitting_meV": 0, "conduction_spin_splitting_coefficient_α_eV_Å": 0}, "measured": ["Measured on Sn3O4 (P21/c): band gap 2.61 eV (nanostructure, diffuse reflectance).", "Measured on Sn3O4 (P21/c): band gap 2.46 eV (powder, nanostructure, UV-vis diffuse reflectance)."], "ground_state": {"method": "r²SCAN+rVV10", "program": "dft", "energy_above_hull_meV_per_atom": 25, "magnetic_order": "none"}, "notes_on_the_results": {"notes": ["Without the coupling, neither edge is a threefold level that lies clear of the other bands, so no split-off energy is given."]}, "run_times": {"this_property": ["r²SCAN single point, 2 runs (14 atoms): 11 s (48 k-points) and 17 s (160 k-points) on 4 vCPUs.", "r²SCAN single point with band energies (14 atoms, 48 k-points, bands at 97 k-points): 17 s on 16 vCPUs (Intel Xeon).", "r²SCAN single point with band energies, 2 runs (14 atoms, 48 k-points): 12 s (bands at 10 k-points) and 21 s (bands at 24 k-points) on 4 vCPUs.", "r²SCAN+SOC single point with band energies (14 atoms, 48 k-points, with a search for the band edges): 3.5 min on 16 vCPUs (AMD EPYC).", "Together these used 65 vCPU-minutes."]}}